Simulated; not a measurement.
{"material": "amorphous Si₇₃La₂₇ oxynitride with 73% N", "family": "silicate glasses and oxynitrides", "design": {"base": "Si", "second": "La", "second_percent": 27, "third": null, "third_percent": 0, "fourth": null, "fourth_percent": 0, "nitrogen": 73}, "nominal_atomic_percent": {"La": 11.41, "N": 42.15, "O": 15.59, "Si": 30.85}, "method": "One cell of this glass, which learned potentials quenched from the melt and DFT then relaxed. One cell's values scatter about the glass's. Springs kept the hot anions from pairing. So fast a quench leaves more disorder than a real glass has, and the composition may really crystallise or unmix. VASP then calculated the cells in r²SCAN+rVV10 at one k-point, without spin. A cell counts as relaxed if no force is over 0.15 eV/Å. A learned potential proposes how the ions follow a strain or a field, and directions in which it slides are pinned. That can leave one cell's modulus a fifth too high. The moduli are Voigt's averages, an upper bound. Neighbours are counted within 1.32 times the cation's usual distance to its three nearest anions, and their means are over the cations. The mean bond length averages each kind of bond's median. The formation energy is from the elements' crystals and molecules, whose runs had their own cutoff and k-meshes, with no correction. The electrons' responses are plain r²SCAN's. The spectrum is of independent electrons on a finer mesh, with the empty bands raised by HSE06's shift. Tauc's line is fitted where α is 30,000 to 200,000 per cm, and no gap is given where it ends well below the cells' lowest transitions. The index is at 633 nm, from ε∞ in a finite field, with that spectrum's dispersion.", "check_against_measurements": {"summary": "Against measurements on dense films and bulk glasses of oxides and oxynitrides, this method's mean error, and its root-mean-square error in a change, were: density 1% low and 5% (45 cases); Young's modulus 18% low and 21% (29 cases); index 1% high and 3% (34 cases); dielectric constant κ 3% low and 37% (76 cases); Tauc gap 13% low and 23% (31 cases, and 1 with no value). Over amorphous materials of all sorts, they were 1% high and 2% for 50 bond lengths, and 1% high and 13% for 53 coordination numbers. No formation energy or thermal conductivity was compared.", "properties": {"density": {"bar": "met", "least_change_taken_as_resolved": "12%"}, "Young's modulus": {"bar": "missed, with an error in a change of 21% (23% among films), against a bar of 11% and 64% for predicting no change", "least_change_taken_as_resolved": "26%"}, "refractive index": {"bar": "missed, with an error in a change of 4.1% among films, against a bar of 3.5% and 19% for predicting no change", "least_change_taken_as_resolved": "7%"}, "dielectric constant κ": {"bar": "missed, with an error in a change of 37% (45% among films), against a bar of 15% and 90% for predicting no change", "least_change_taken_as_resolved": "45%"}, "Tauc gap": {"bar": "missed, with an error in a change of 23%, against a bar of 9% and 39% for predicting no change", "least_change_taken_as_resolved": "26%"}, "mean bond length": {"bar": "missed, with an error in a change of 2.7% among films, against a bar of 2% and 22% for predicting no change", "least_change_taken_as_resolved": "4%"}, "mean coordination number": {"bar": "missed, with an error in a change of 13% (15% among films), against a bar of 10% and 69% for predicting no change", "least_change_taken_as_resolved": "17%"}}}, "atoms_in_the_cell": {"La": 11, "N": 41, "O": 15, "Si": 30}, "density_g_per_cm3": 4.347, "youngs_modulus_gpa": 186.745, "mean_coordination": 4.927, "mean_bond_length_angstrom": 2.092, "formation_energy_ev_per_atom": -1.859, "static_dielectric_constant": 13.698, "refractive_index": 2.104, "tauc_gap_ev": 4.373, "bulk_modulus_gpa": 134.003, "shear_modulus_gpa": 73.653, "electronic_dielectric_constant": 4.277, "hse06_gap_between_levels_at_gamma_ev": 3.731, "failures": [], "structure_from_the_learned_potential": {"cubic_cell_side_angstrom": 10.669, "positions_angstrom": {"La": [[3.954, 6.601, 9.802], [7.531, 5.028, 8.242], [1.07, 2.784, 3.452], [0.897, 4.076, 9.52], [9.212, 1.995, 6.321], [4.717, 3.116, 6.657], [8.702, 8.951, 6.726], [2.49, 9.628, 2.504], [7.152, 5.775, 1.654], [9.264, 9.277, 0.422], [5.067, 7.598, 5.725]], "N": [[4.82, 3.295, 4.314], [0.655, 6.754, 2.674], [5.682, 10.425, 0.961], [7.711, 9.78, 9.241], [6.281, 1.951, 2.55], [9.824, 2.557, 10.307], [0.386, 3.548, 5.684], [3.286, 1.597, 2.659], [8.083, 10.305, 2.6], [1.411, 6.022, 5.405], [2.772, 1.828, 5.991], [10.657, 0.402, 1.733], [8.271, 7.243, 8.577], [10.068, 6.62, 10.602], [4.058, 7.997, 1.156], [2.804, 7.124, 7.405], [4.153, 5.406, 5.71], [4.881, 0.579, 4.691], [4.513, 2.304, 0.112], [7.218, 3.785, 10.64], [5.94, 8.388, 2.754], [7.113, 9.333, 4.953], [0.785, 2.033, 7.915], [2.443, 4.214, 7.462], [3.194, 7.588, 3.764], [8.577, 7.598, 2.916], [5.251, 5.873, 3.16], [10.42, 0.506, 4.597], [10.19, 5.462, 7.757], [6.912, 0.325, 6.883], [1.546, 2.54, 0.697], [5.508, 8.186, 8.271], [2.84, 9.122, 8.976], [3.077, 0.195, 0.331], [0.579, 0.079, 9.816], [9.508, 5.829, 4.865], [10.552, 8.463, 4.83], [9.162, 2.321, 3.078], [5.133, 0.265, 8.92], [1.119, 9.856, 6.975], [6.681, 7.764, 0.153]], "O": [[4.98, 5.021, 0.527], [7.016, 6.287, 5.83], [7.302, 1.648, 4.829], [5.323, 4.206, 8.789], [7.486, 1.915, 8.854], [9.567, 0.208, 7.679], [7.903, 1.089, 0.543], [4.004, 9.863, 6.681], [2.691, 4.893, 3.397], [7.481, 4.283, 3.766], [7.926, 3.994, 6.255], [1.971, 5.946, 0.237], [1.276, 8.59, 0.568], [2.275, 10.146, 4.743], [0.312, 7.991, 8.468]], "Si": [[7.94, 5.178, 5.107], [7.486, 8.823, 3.385], [4.413, 9.523, 8.246], [9.931, 6.784, 8.876], [0.806, 6.86, 0.88], [0.239, 1.45, 0.359], [4.698, 0.606, 10.505], [5.491, 3.724, 10.389], [1.619, 2.863, 6.73], [8.174, 2.423, 10.315], [7.577, 2.63, 3.508], [0.447, 0.41, 8.107], [3.042, 1.881, 1.012], [9.97, 7.229, 3.821], [6.882, 0.391, 8.514], [4.518, 7.309, 2.709], [0.007, 5.229, 6.019], [4.28, 4.832, 4.069], [9.582, 0.652, 3.062], [1.957, 9.826, 10.227], [4.763, 1.872, 3.468], [1.976, 6.373, 3.808], [6.932, 0.618, 1.736], [3.412, 0.334, 5.603], [6.494, 0.222, 5.303], [5.624, 8.712, 1.099], [2.676, 5.668, 6.536], [1.764, 8.404, 7.756], [0.665, 9.869, 5.256], [6.986, 8.252, 9.218]]}}, "structure_relaxed_by_dft": {"cubic_cell_side_angstrom": 10.675, "positions_angstrom": {"La": [[3.971, 6.606, 9.807], [7.506, 5.048, 8.239], [1.117, 2.78, 3.47], [0.895, 4.088, 9.533], [9.208, 1.995, 6.328], [4.73, 3.114, 6.67], [8.699, 8.946, 6.732], [2.478, 9.628, 2.51], [7.148, 5.782, 1.667], [9.267, 9.294, 0.405], [5.08, 7.617, 5.692]], "N": [[4.823, 3.298, 4.321], [0.662, 6.743, 2.671], [5.687, 10.43, 0.962], [7.718, 9.785, 9.234], [6.288, 1.952, 2.552], [9.834, 2.568, 10.329], [0.388, 3.535, 5.683], [3.289, 1.598, 2.662], [8.097, 10.306, 2.581], [1.419, 6.009, 5.417], [2.772, 1.833, 5.989], [0.007, 0.408, 1.75], [8.275, 7.252, 8.588], [10.084, 6.621, 10.607], [4.054, 8.018, 1.162], [2.803, 7.113, 7.43], [4.167, 5.401, 5.73], [4.877, 0.572, 4.691], [4.522, 2.304, 0.107], [7.214, 3.795, 10.642], [5.948, 8.39, 2.756], [7.126, 9.347, 4.947], [0.774, 2.029, 7.92], [2.44, 4.21, 7.47], [3.19, 7.601, 3.763], [8.586, 7.597, 2.916], [5.254, 5.891, 3.181], [10.406, 0.485, 4.614], [10.184, 5.453, 7.76], [6.914, 0.341, 6.881], [1.549, 2.545, 0.705], [5.523, 8.191, 8.254], [2.845, 9.126, 8.976], [3.082, 0.199, 0.325], [0.579, 0.075, 9.831], [9.522, 5.824, 4.86], [10.588, 8.446, 4.823], [9.162, 2.316, 3.108], [5.14, 0.256, 8.916], [1.122, 9.858, 6.981], [6.671, 7.767, 0.146]], "O": [[4.97, 5.021, 0.553], [7.036, 6.325, 5.819], [7.281, 1.672, 4.845], [5.302, 4.238, 8.81], [7.494, 1.923, 8.851], [9.567, 0.199, 7.683], [7.907, 1.102, 0.532], [4.001, 9.862, 6.675], [2.705, 4.901, 3.41], [7.482, 4.3, 3.763], [7.914, 4.007, 6.259], [1.989, 5.953, 0.24], [1.274, 8.586, 0.566], [2.27, 10.166, 4.741], [0.295, 7.991, 8.456]], "Si": [[7.951, 5.192, 5.106], [7.501, 8.831, 3.379], [4.416, 9.519, 8.242], [9.926, 6.777, 8.882], [0.813, 6.863, 0.881], [0.243, 1.454, 0.366], [4.706, 0.603, 10.504], [5.491, 3.73, 10.407], [1.619, 2.86, 6.74], [8.182, 2.439, 10.313], [7.575, 2.637, 3.512], [0.44, 0.405, 8.116], [3.046, 1.881, 1.009], [9.98, 7.225, 3.817], [6.894, 0.394, 8.508], [4.515, 7.315, 2.708], [0.008, 5.215, 6.025], [4.295, 4.838, 4.086], [9.59, 0.65, 3.072], [1.964, 9.828, 10.232], [4.768, 1.878, 3.472], [1.976, 6.381, 3.821], [6.94, 0.622, 1.729], [3.411, 0.339, 5.606], [6.494, 0.229, 5.304], [5.625, 8.719, 1.102], [2.687, 5.663, 6.553], [1.764, 8.4, 7.762], [0.661, 9.866, 5.268], [6.984, 8.257, 9.221]]}}, "run_times": ["melt and quench on the learned potential PET-MAD-S 1.6 (with VASP's single points, to correct its pressure), 6 runs (97 to 102 atoms): 4,301 to 6,828 s each on 4 vCPUs (AMD EPYC, Intel Xeon).", "r²SCAN+rVV10 relaxation in VASP, 6 runs (97 to 102 atoms): 386 to 1,906 s each on 16 vCPUs (AMD EPYC).", "r²SCAN response to a field in VASP, 4 runs (97 atoms): 1,183 to 2,634 s each on 16 vCPUs (AMD EPYC, Intel Xeon).", "r²SCAN+rVV10 force constants in VASP, 4 runs (97 atoms): 827 to 1,343 s each on 16 vCPUs (AMD EPYC).", "r²SCAN+rVV10 elastic constants in VASP, 6 runs (97 to 102 atoms): 860 to 2,378 s each on 16 vCPUs (AMD EPYC, Intel Xeon).", "HSE06 levels in VASP, 4 runs (97 atoms): 219 to 263 s each on 16 vCPUs (AMD EPYC).", "r²SCAN optical spectrum in VASP, 4 runs (97 atoms): 861 to 1,294 s each on 16 vCPUs (AMD EPYC)."]}